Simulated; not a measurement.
{"title": "A matched pair for the selective deposition of Ru: Ru(tmm)(CO)₃, with SiMe₃(NMe₂) as the inhibitor, on Cl-terminated Si and on SiO₂", "precursor": "Ru(tmm)(CO)₃ [tricarbonyl(trimethylenemethane)ruthenium]", "inhibitor": "SiMe₃(NMe₂) [(dimethylamino)trimethylsilane]", "co-reactant": "H₂ [hydrogen]", "series": ["Selective deposition: Ru(tmm)(CO)₃ [tricarbonyl(trimethylenemethane)ruthenium], after SiMe₃(NMe₂) [(dimethylamino)trimethylsilane], on two surfaces. The first is each member in turn, and the second is amorphous SiO₂ with 4.1 OH per nm²"], "method": "Plane-wave PAW DFT, on periodic slabs. Learned potentials quenched any glass and proposed the poses and paths, and r²SCAN+rVV10 refined the lowest, so it gives the structures, bond lengths and charges. The other functionals' energies are single points on those structures, with hybrids only where the slab has a gap. A lower pose or path may exist, and only a few sorts of first reaction were searched. On a layer those were up to three sorts at what is left of the surface, and one attack on the inhibitor.", "known_errors": "Such calculations failed our test of whether they predict a measured selectivity. A kinetic rule, which we fixed beforehand, turned their energies into a call of growth on one surface, on the other, or with no selectivity. It was right for 22 of 50 published cases (44%), where always saying “no selectivity” is right for 25. Of the 25 selective cases it got 6 and had 3 backwards, and it called 9 of the other 25 selective. Where all the functionals agreed it was right for 19 of 38. On 24 further cases it got 11, as does that same guess. This tests the slabs, the energies and that rule together, and says nothing of any one energy's accuracy. The simpler comparisons of rates that are given here weren't tested themselves, and neither they nor the methods' agreement should be read as a forecast of whether or where a film grows. Each surface is one small, ideal patch, which is taken to stay as it is. A rate is that of the most reactive site that was found, however scarce, so a face with few such sites can seem as reactive as one with many. Steps, grain boundaries, dirt, later reactions, the precursor's decomposition in the gas and the growth of nuclei are left out, so a ratio of first steps' rates isn't a film's selectivity. This method's transition states missed our check against measurements: r²SCAN+rVV10 put 18 of 19, mostly of small molecules on silicon and metals, lower against the gas than experiments do, and was off by 0.38 eV on average (76% of their mean size, or 3.7 decades in a rate at 250 °C), and rev-vdW-DF2 by 0.30 eV (59%). A second check judged r²SCAN+rVV10's mean errors by pass marks that we fixed beforehand. Its measurements are mostly of small molecules, and its desorptions mostly of weakly bound ones, near 200 K. The 55 free-energy barriers to desorption from metals were 22% off, mostly too high, which passes, but is no better than guessing one value for all (rev-vdW-DF2 was 30% off, mostly too low, and misses). Without Au and Ag r²SCAN+rVV10's error is 32%, which would miss. The 31 on bare oxides and graphite were 18% off, which passes (rev-vdW-DF2 was 29% off, and misses). The 20 prefactors of desorption were 1.5 decades off, mostly too high, which only just passes, but is no better than guessing one value for all. The 16 free-energy barriers to a first reaction on metals were 26% off, mostly too low, which misses (rev-vdW-DF2 was 26% off, mostly too low, and misses). The 14 free-energy barriers to a layer's decomposition on metals were 51% off, mostly too high, which misses, and is no better than guessing one value for all (rev-vdW-DF2 was 50% off, and misses). The worst was four times too high, in a perfect layer that left its fragments no free site, and 3 more layers gave no value. The 10 chances that a precursor reacts at a collision were 4.2 decades off, too high in 8, which misses, and is no better than guessing one value for all (rev-vdW-DF2 was 4.0 decades off, too high in 8, and misses). About half of those references are our estimates from the dose that saturates a face, whereas the calculation is for its best site. The 12 chances that H₂ or CH₄ reacts at a collision with a metal were 1.6 decades off, too high in 12, which passes (rev-vdW-DF2 was 1.0 decades off, too high in 10, and passes). The 43 full layers' densities were 27% off, which misses. On metals the outcome was right for 42 of 43 molecules that react on heating, and 18 of 27 that leave whole, which misses. Another 5 of its slowest cases hadn't ended. No rate was checked for a precursor of Mo, Ru or Hf, on a native oxide, or for any precursor on a layer. The SiO₂ slab isn't in its lowest form. The values here count from the slab as it was prepared, unless they say otherwise.", "definitions": "Energies are electronic ones, in eV, with no zero-point term. A binding energy, a top and a reaction energy count from the surface and the molecule apart, and are negative where they lie lower. A reaction's top is its highest saddle, or what stands in for one, and its products may lie higher still. Its barrier is that top above the whole molecule's bound state, as it's given. No barrier was searched between that state and the gas or a path's start, so the desorption barrier is taken as the binding's size. A reaction's values are those of the site where its path was followed, and its product may lie lower at another. A table of the fastest reaction's rates takes each method's own fastest at each temperature. But on a layer each reaction's way in from the gas was followed too, and gives the top where it's the harder step. A layer's loss counts from the intact layer, with any co-reactant apart. It's that of one of the better-held molecules, so a weaker one may go sooner, and the last ones later. A method that has no value for it is given r²SCAN+rVV10's in the fates. Those and the uptakes are a freshly dosed layer's, before any co-reactant. A star marks what is bound to the surface, and ·H a molecule or ligand that has taken up a hydrogen.", "rates": {"about": "Rates are by transition-state theory, from each named method's energies on r²SCAN+rVV10's structures, with a value for each temperature. The spread is the range of the methods' logarithms. rev-vdW-DF2 and optB88-vdW are close kin, so their agreement shows little. Gases are ideal, with their translation, rigid rotation, symmetry number and spin. Calculated vibrations are r²SCAN+rVV10's harmonic ones, of the whole molecule and of the surface's light atoms that it engages. A small imaginary one counts as real, and any under 50 cm⁻¹ is raised to that. Estimated vibrations come from a rule of ours, which turns a gas's rigid motions into soft vibrations and is fitted to calculated ones, so their prefactors are only typical ones. On 919 calculated states, most of them outside that fit, it misses the free energy's thermal part by 12% on average (about 13-fold in a rate at 280 °C), and by far more with bulky ligands, so it's shifted to match a like calculated state where there is one. For a bulky precursor that is bonded or reacting on an insulator's layer, that shift instead comes from fits of ours to how tightly its structure is held, made on about 4,000 calculated states. With each face left out in turn, they miss those states' thermal part by 5% on average (about threefold in a rate at 250 °C). They're less sure in the most crowded states, and at a top that is no saddle. Every site is taken to cover 0.2 nm², to match the calculated one, to ignore its neighbours and to trap each molecule that strikes it while it's empty. Desorption follows from that by detailed balance. “At once” marks a constant over kT/h, about 10¹³ s⁻¹, where this theory fails and no spread is given. A reaction's rate is how fast an unreacted site is converted for good, if that were its only reaction. A product can fall back until its by-product leaves, or until a further step uses it up, which is assumed to take a second. Only the time that a site spends unreacted is counted, so a rate can exceed that step's. A layer's group that leaves as a molecule counts as lost only once it's in the gas. The rate includes the wait for a molecule, so it can't exceed the collisions, and methods that all reach that limit may still differ on the barrier. Tunnelling, other conformers and a weakly bound molecule's free gliding are left out, so the spread isn't the whole error. These are single steps on an ideal face, and not rates of growth.", "celsius": [150, 250, 350], "pressures_Pa": {"precursor": 10, "inhibitor": 100, "co-reactant": 100}}, "surfaces": {"Cl-terminated Si": {"is": "Si(100)-(2×1), with one Cl on each dimer atom", "slab's_band_edges_from_the_vacuum_eV": {"r²SCAN+rVV10": {"highest_filled": -6.22, "lowest_empty": -4.71}, "HSE06-D3(BJ)": {"highest_filled": -6.55, "lowest_empty": -4.6}}}, "SiO₂": {"is": "amorphous SiO₂ with 4.1 OH per nm²", "note": "This is one patch of 1.5 nm² of one glass, whose sites differ from each other and from other patches'. It has strained small rings, and hollows about 5 Å deep.", "its_form_here": "These are the values of another form of the surface, 0.02 eV below the prepared one in r²SCAN+rVV10, to which it relaxed once a molecule was taken off.", "slab's_band_edges_from_the_vacuum_eV": {"r²SCAN+rVV10": {"highest_filled": -7.92, "lowest_empty": -1.73}, "HSE06-D3(BJ)": {"highest_filled": -8.86, "lowest_empty": -1.55}}}}, "precursor_on_the_clean_surfaces": {"Cl-terminated Si": {"cell": "1.18 nm², 80 atoms before the gas, 2×2 k-points and 540 eV", "whole_molecule": {"held_by": "no bond or hydrogen bond, going by distances", "shortest_distances_Å": {"its C to the face's Cl": 3.37}, "binding_energy_eV": {"r²SCAN+rVV10": -0.38, "rev-vdW-DF2": -0.32, "optB88-vdW": -0.48, "HSE06-D3(BJ)": -0.4, "ωB97M-V": -0.4, "spread": "0.16 eV (42%)"}, "vibrations": "calculated", "desorption": {"log10_rate_constant_per_second": {"r²SCAN+rVV10": ["at once", "at once", "at once"], "rev-vdW-DF2": ["at once", "at once", "at once"], "optB88-vdW": ["at once", "at once"], "HSE06-D3(BJ)": ["at once", "at once", "at once"], "ωB97M-V": ["at once", "at once", "at once"]}}}, "fastest_reaction_by_r²SCAN+rVV10_at_250_C": {"equation": "Ru(tmm)(CO)₃ → Ru(tmm)(CO)₂* + CO", "sort": "loss of its CO to the gas", "lengths_at_its_top_Å": {"Ru–C, parting": 3.18, "Ru–Cl, forming": 2.99}, "reaction_energy_with_the_by_product_in_the_gas_eV": {"r²SCAN+rVV10": 1.34, "rev-vdW-DF2": 1.34, "optB88-vdW": 1.12, "HSE06-D3(BJ)": 1.23, "spread": "0.22 eV (16%)"}, "desorption_barrier_of_the_by_product_eV": {"r²SCAN+rVV10": 0.14, "rev-vdW-DF2": 0.14, "optB88-vdW": 0.2, "HSE06-D3(BJ)": 0.16, "spread": "0.06 eV (43%)"}, "vibrations": "calculated", "log10_prefactor_per_second_at_250_C": 13.9}}, "SiO₂": {"cell": "1.45 nm², 101 atoms before the gas, 1×1 k-points and 540 eV", "whole_molecule": {"held_by": "1 hydrogen bond between its O and the face's H", "shortest_distances_Å": {"its O to the face's H": 2.04}, "bader_charge_of_the_bound_molecule_e": 0.04, "binding_energy_eV": {"r²SCAN+rVV10": -0.86, "rev-vdW-DF2": -0.73, "optB88-vdW": -1.06, "HSE06-D3(BJ)": -0.93, "ωB97M-V": -0.89, "spread": "0.33 eV (38%)"}, "vibrations": "calculated", "desorption": {"log10_prefactor_per_second_at_250_C": 17.6, "log10_rate_constant_per_second": {"r²SCAN+rVV10": [8.8, 10.5, 11.6], "rev-vdW-DF2": [10.3, 11.7, 12.7], "optB88-vdW": [6.3, 8.5, 9.9], "HSE06-D3(BJ)": [7.9, 9.8, 11.0], "ωB97M-V": [8.4, 10.2, 11.4], "spread": [4.0, 3.2, 2.8]}}}, "fastest_reaction_by_r²SCAN+rVV10_at_250_C": {"equation": "O–H* + Ru(tmm)(CO)₃ → O–Ru(CO)₃(tmm·H)*", "doubts": ["Some of these results are doubtful; see the notes after them."], "sort": "addition of the face's O–H to its tmm ligand and its Ru", "lengths_at_its_top_Å": {"O–H, parting": 1.51, "H–C, forming": 1.3, "Ru–O, forming": 3.41}, "bader_charge_of_the_gas's_atoms_at_its_end_e": 0.73, "reaction_energy_eV": {"r²SCAN+rVV10": -1.23, "rev-vdW-DF2": -1.05, "optB88-vdW": -1.39, "HSE06-D3(BJ)": -1.19, "ωB97M-V": -1.33, "spread": "0.34 eV (28%)"}, "vibrations": "calculated", "log10_prefactor_per_second_at_250_C": 12.0, "notes_on_the_results": {"doubts": ["By r²SCAN+rVV10 at 250 °C its product mostly falls back, so its rate rests on the assumed further step, and would be higher if that is quicker.", "Its reaction energy is that of a lower form of the product, to which no way was calculated."]}}, "other_reactions": [{"equation": "Ru(tmm)(CO)₃ → Ru(tmm)(CO)₂* + CO", "doubts": ["Some of these results are doubtful; see the notes after them."], "r²SCAN+rVV10": {"reaction_energy_with_the_by_product_in_the_gas_eV": 0.93}, "notes_on_the_results": {"doubts": ["Its saddle is very loose, or another motion's."]}}]}}, "inhibitor_on_the_clean_surfaces": {"Cl-terminated Si": {"cell": "1.18 nm², 80 atoms before the gas, 2×2 k-points and 510 eV", "whole_molecule": {"held_by": "no bond or hydrogen bond, going by distances", "shortest_distances_Å": {"its N to the face's Cl": 3.03}, "binding_energy_eV": {"r²SCAN+rVV10": -0.47, "rev-vdW-DF2": -0.44, "optB88-vdW": -0.63, "HSE06-D3(BJ)": -0.49, "spread": "0.19 eV (40%)"}, "vibrations": "calculated", "desorption": {"log10_rate_constant_per_second": {"r²SCAN+rVV10": [12.6, "at once", "at once"], "rev-vdW-DF2": [12.9, "at once", "at once"], "optB88-vdW": [10.7, 11.9, 12.7], "HSE06-D3(BJ)": [12.3, "at once", "at once"], "spread": [2.2, null, null]}}}, "fastest_reaction_by_r²SCAN+rVV10_at_250_C": {"equation": "Cl* + SiMe₃(NMe₂) → NMe₂* + SiMe₃Cl", "doubts": ["Some of these results are doubtful; see the notes after them."], "sort": "a swap of its NMe₂ for the face's Cl", "lengths_at_its_top_Å": {"Cl–Si, parting": 2.92, "Si–N, parting": 2.32, "Si–Cl, forming": 2.33, "N–Si, forming": 1.85}, "reaction_energy_with_the_by_product_in_the_gas_eV": {"r²SCAN+rVV10": -0.3, "rev-vdW-DF2": -0.27, "optB88-vdW": -0.3, "HSE06-D3(BJ)": -0.28, "ωB97M-V": -0.33, "spread": "0.06 eV (20%)"}, "desorption_barrier_of_the_by_product_eV": {"r²SCAN+rVV10": 0.28, "rev-vdW-DF2": 0.25, "optB88-vdW": 0.38, "HSE06-D3(BJ)": 0.32, "ωB97M-V": 0.32, "spread": "0.13 eV (46%)"}, "vibrations": "calculated", "log10_prefactor_per_second_at_250_C": 8.8, "notes_on_the_results": {"doubts": ["A stretch of its way has no located saddle, and a higher one may lie there."]}}}, "SiO₂": {"cell": "1.45 nm², 101 atoms before the gas, 1×1 k-points and 540 eV", "whole_molecule": {"held_by": "1 hydrogen bond between its N and the face's H", "shortest_distances_Å": {"its N to the face's H": 1.61}, "its_most_stretched_bond": "Si–N, by 3%", "bader_charge_of_the_bound_molecule_e": 0.12, "binding_energy_eV": {"r²SCAN+rVV10": -1.08, "rev-vdW-DF2": -1.06, "optB88-vdW": -1.3, "HSE06-D3(BJ)": -1.18, "ωB97M-V": -1.06, "spread": "0.24 eV (22%)"}, "vibrations": "calculated", "desorption": {"log10_prefactor_per_second_at_250_C": 18.4, "log10_rate_constant_per_second": {"r²SCAN+rVV10": [6.5, 8.8, 10.3], "rev-vdW-DF2": [6.8, 9.0, 10.5], "optB88-vdW": [4.0, 6.7, 8.6], "HSE06-D3(BJ)": [5.4, 7.9, 9.6], "ωB97M-V": [6.9, 9.1]}}}, "fastest_reaction_by_r²SCAN+rVV10_at_250_C": {"equation": "O–H* + SiMe₃(NMe₂) → O–SiMe₃* + HNMe₂", "doubts": ["Some of these results are doubtful; see the notes after them."], "sort": "exchange of its NMe₂ with the face's O–H", "lengths_at_its_top_Å": {"O–H, parting": 2.16, "H–N, forming": 1.02, "Si–O, forming": 1.93}, "reaction_energy_with_the_by_product_in_the_gas_eV": {"r²SCAN+rVV10": -0.99, "rev-vdW-DF2": -0.92, "optB88-vdW": -1.02, "HSE06-D3(BJ)": -1.01, "ωB97M-V": -1.0, "spread": "0.10 eV (10%)"}, "desorption_barrier_of_the_by_product_eV": {"r²SCAN+rVV10": 0.51, "rev-vdW-DF2": 0.47, "optB88-vdW": 0.66, "HSE06-D3(BJ)": 0.54, "ωB97M-V": 0.54, "spread": "0.19 eV (37%)"}, "vibrations": "calculated", "log10_prefactor_per_second_at_250_C": 12.1, "notes_on_the_results": {"doubts": ["An approximate top stands in for its transition state, so its rate is rough.", "Its top is a saddle that a separate search of ours found, and wasn't converged again here."]}}}}, "inhibitor_layers": {"Cl-terminated Si": {"no_layer": "No layer was built, since by r²SCAN+rVV10 the whole molecule leaves within a second even at 100 °C, and no reaction that was found would leave a lasting product within an hour at 1 kPa and up to 400 °C."}, "SiO₂": {"form": "a layer of SiC₃H₉ from SiMe₃(NMe₂), held by Si–O bonds, in place of some of the face's H (SiMe₃(NMe₂) + H* → SiC₃H₉* + C₂H₇N)", "molecules_in_the_cell": 4, "molecules_per_nm2": 2.8, "height_Å": 3.1, "bonds_to_the_face": {"Si–O": {"for_each_molecule": 1.0, "mean_Å": 1.67}}, "share_of_the_face_hidden_from_above": 0.79, "widest_opening_from_above_Å": 3.2, "widest_opening_with_one_missing_Å": 5.1, "face's_protons_left_in_the_cell": {"O–H": 2}, "energy_of_adding_the_first_eV": {"r²SCAN+rVV10": -1.06, "rev-vdW-DF2": -0.97, "optB88-vdW": -1.11, "HSE06-D3(BJ)": -1.12, "ωB97M-V": -1.06, "spread": "0.15 eV (14%)"}, "loss_by_heat": {"equation": "C₃H₉OSi* + H* → C₃H₁₀OSi", "doubts": ["Some of these results are doubtful; see the notes after them."], "reaction_energy_with_the_by_product_in_the_gas_eV": {"r²SCAN+rVV10": 2.16, "rev-vdW-DF2": 1.95, "optB88-vdW": 2.21, "HSE06-D3(BJ)": 2.31, "ωB97M-V": 2.17, "spread": "0.36 eV (17%)"}, "vibrations": "calculated and estimated", "log10_rate_per_molecule_per_second": {"r²SCAN+rVV10": [-5.6, -1.4, 1.1], "rev-vdW-DF2": [-3.7, -0.4, 1.9], "optB88-vdW": [-6.0, -1.5, 1.2], "HSE06-D3(BJ)": [-7.2, -2.5, 0.2], "ωB97M-V": [-5.7, -1.7, 0.8], "spread": [3.5, 2.1, 1.7]}, "notes_on_the_results": {"doubts": ["Its top has no imaginary vibration among the atoms that were moved, so it's very flat, or needs more of the face to move.", "A path with a saddle 0.28 eV lower was passed over, for its poorer product or its other stages.", "The step C₃H₉OSi* + H* → C₃H₁₀OSi uses up a cell's 2 remaining acidic H, so by itself it can take at most 2 of its 4 molecules, and only thins the layer.", "The layer is crowded, in that its weakest molecule gains 0.4 eV less than a lone one in r²SCAN+rVV10. Any one molecule's loss can relieve that, so a fast loss may only thin the layer."]}}, "loss_by_H₂": {"equation": "C₃H₉Si* + H₂ → C₃H₁₀Si + H*", "doubts": ["Some of these results are doubtful; see the notes after them."], "reaction_energy_with_the_by_product_in_the_gas_eV": {"rev-vdW-DF2": 1.13, "optB88-vdW": 1.4, "HSE06-D3(BJ)": 1.21, "ωB97M-V": 1.29}, "vibrations": "calculated", "log10_rate_per_molecule_per_second": {"rev-vdW-DF2": [-24.9, -19.4], "optB88-vdW": [-25.6, -20.0, -16.1], "HSE06-D3(BJ)": [-25.7], "ωB97M-V": [-27.4, -21.4, -17.4]}, "notes_on_the_results": {"doubts": ["The layer is crowded, in that its weakest molecule gains 0.4 eV less than a lone one in r²SCAN+rVV10. Any one molecule's loss can relieve that, so a fast loss may only thin the layer."]}}}}, "precursor_on_a_full_layer": {"SiO₂": {"note": "These take the layer as given, though r²SCAN+rVV10 doesn't show it to stay at 350 °C.", "cell": "1.45 nm², with 149 atoms in the slab and its layer, 1×1 k-points and a cutoff of 540 eV", "not_searched": ["No attack on the inhibitor was searched, since none of the usual sorts suits it and this precursor."], "whole_molecule": {"held_by": "no bond or hydrogen bond, going by distances", "shortest_distances_Å": {"its O to the face's Si": 3.42}, "height_of_its_Ru_above_the_undisturbed_layer's_highest_heavy_atom_Å": 1.5, "bader_charge_of_the_bound_molecule_e": -0.02, "binding_energy_eV": {"r²SCAN+rVV10": -0.53, "rev-vdW-DF2": -0.45, "optB88-vdW": -0.72, "HSE06-D3(BJ)": -0.57, "ωB97M-V": -0.59, "spread": "0.27 eV (51%)"}, "vibrations": "estimated", "desorption": {"log10_rate_constant_per_second": {"r²SCAN+rVV10": [12.6, "at once", "at once"], "rev-vdW-DF2": ["at once", "at once", "at once"], "optB88-vdW": [10.3, 11.7, 12.6], "HSE06-D3(BJ)": [12.1, "at once", "at once"], "ωB97M-V": [11.8, 12.9, "at once"]}}}, "other_reactions": [{"equation": "O–H* + Ru(tmm)(CO)₃ → O–Ru(CO)₃(tmm·H)*", "doubts": ["Some of these results are doubtful; see the notes after them."], "r²SCAN+rVV10": {"reaction_energy_eV": 1.49}, "notes_on_the_results": {"doubts": ["At 250 °C its product mostly falls back.", "Its saddle wasn't followed down to the reactants and the products."]}}]}}, "precursor_on_a_layer_with_one_molecule_missing": {"SiO₂": {"note": "These take the layer as given, though r²SCAN+rVV10 doesn't show it to stay at 350 °C.", "cell": "1.45 nm², with 137 atoms in the slab and its layer, 1×1 k-points and a cutoff of 540 eV", "not_searched": ["No attack on the inhibitor was searched, since none of the usual sorts suits it and this precursor."], "whole_molecule": {"held_by": "no bond or hydrogen bond, going by distances", "shortest_distances_Å": {"its H to the face's Si": 3.04}, "height_of_its_Ru_above_the_undisturbed_layer's_highest_heavy_atom_Å": 0.5, "bader_charge_of_the_bound_molecule_e": -0.01, "binding_energy_eV": {"r²SCAN+rVV10": -0.66, "rev-vdW-DF2": -0.52, "optB88-vdW": -0.85, "HSE06-D3(BJ)": -0.64, "ωB97M-V": -0.72, "spread": "0.33 eV (50%)"}, "vibrations": "estimated", "desorption": {"log10_prefactor_per_second_at_250_C": 17.6, "log10_rate_constant_per_second": {"r²SCAN+rVV10": [11.0, 12.3, "at once"], "rev-vdW-DF2": [12.6, "at once", "at once"], "optB88-vdW": [8.8, 10.5, 11.6], "HSE06-D3(BJ)": ["at once"], "ωB97M-V": [10.4, 11.8, 12.7]}}}, "fastest_reaction_by_r²SCAN+rVV10_at_250_C": {"equation": "O–H* + Ru(tmm)(CO)₃ → O–Ru(CO)₃(tmm·H)*", "doubts": ["Some of these results are doubtful; see the notes after them."], "sort": "addition of the face's O–H to its tmm ligand and its Ru", "lengths_at_its_top_Å": {"O–H, parting": 1.6, "H–C, forming": 1.22, "Ru–O, forming": 3.1}, "reaction_energy_eV": {"rev-vdW-DF2": 0.03, "optB88-vdW": -0.38, "HSE06-D3(BJ)": -0.05, "ωB97M-V": -0.35}, "vibrations": "estimated", "log10_prefactor_per_second_at_250_C": 12.5, "notes_on_the_results": {"doubts": ["By r²SCAN+rVV10 at 250 °C its product mostly falls back, so its rate rests on the assumed further step, and would be higher if that is quicker."]}}, "other_reactions": [{"equation": "Ru(tmm)(CO)₃ → Ru(tmm)(CO)₂* + CO", "r²SCAN+rVV10": {"reaction_energy_with_the_by_product_in_the_gas_eV": 1.1}}]}}, "comparison": {"about": "These are calculated steps on ideal slabs, and no forecast of whether or where a film grows, even where the methods agree. A rule that we built on such steps called 22 of 50 published cases of selective deposition rightly (44%), where always saying “no selectivity” gets 25. What follows comes from the same states as the rates above. The precursor's uptake is how often an empty site gains it for at least a second. Where the bound molecule stays that long, every collision is assumed to count, less any that a calculated saddle before that state turns back. Otherwise it's the collisions times the chance of its likeliest reaction that leaves its central atom there. It has a range where a product can fall back or carry that atom off, or where the whole molecule, if it ignored its neighbours, would fill most sites but leaves within a second, as the further step that uses that state up takes a second or no time. Where r²SCAN+rVV10 has a by-product leave within that second, its calculated exit is the further step, and gives no range. By our own criterion the inhibitor stays where a lone molecule takes the layer's form within 100 s at 100 Pa, and then can't return to the gas within a second. A form that loses an H to a metal, or an acidic one to a bare metallic nitride's N or a metal's adsorbed O (whose hop to the metal is assumed), stays instead unless it's over 0.2 eV uphill in free energy, with that H adsorbed or gone as H₂ at 0.1 Pa, and always where we lack the H's energy. The layer is then taken to be complete, unless heat removes one of its molecules, or takes one over the top of a scission on a metal (other than a β hydrogen's), within a second, which may only thin it, and the precursor then has no rate. Nor has it where a form that wouldn't last crosses such a top, or loses one of two fragments other than H, sooner than it returns to the gas. Otherwise, where no form stays the surface is taken to be clean, though a few molecules may still break there, and where only another form does, whose layer wasn't calculated, the precursor has no rate. A layer is full by our own cut-off on what a further molecule gains, and a missing molecule's site is as it was before the inhibitor came. Further bonds, cross-links and reactions of a molecule's leftover ligands are left out, and only a few sorts of loss were searched. A form that has given off a by-product is assumed not to return, though on a hydroxylated oxide it might, by taking a neighbouring OH's proton.", "the_inhibitor's_fate": {"Cl-terminated Si": {"r²SCAN+rVV10": ["reacts too slowly to stay", "reacts too slowly to stay", "reacts too slowly to stay"], "rev-vdW-DF2": ["reacts too slowly to stay", "reacts too slowly to stay", "reacts too slowly to stay"], "optB88-vdW": ["reacts too slowly to stay", "reacts too slowly to stay", "reacts too slowly to stay"], "HSE06-D3(BJ)": ["reacts too slowly to stay", "reacts too slowly to stay", "reacts too slowly to stay"]}, "SiO₂": {"r²SCAN+rVV10": ["stays", "stays", "is thinned by heat"], "rev-vdW-DF2": ["stays", "stays", "is thinned by heat"], "optB88-vdW": ["stays", "stays", "is thinned by heat"], "HSE06-D3(BJ)": ["stays", "stays", "is thinned by heat"], "ωB97M-V": ["stays", "stays", "is thinned by heat"]}}, "log10_of_the_precursor's_uptake_on_Cl-terminated Si_over_that_on_SiO₂": {"without the inhibitor": {"r²SCAN+rVV10": [-14.3, -10.3, "-8.8 to -6.2"], "rev-vdW-DF2": ["-10.6 to -8.9", "-8.4 to -4.9"], "optB88-vdW": [-14.4, "-11.2 to -9.5", "-8.9 to -5.5"], "HSE06-D3(BJ)": [-15.5, "-12.0 to -10.5", "-9.6 to -6.3"]}}, "at_250_C": {"the inhibitor": "By r²SCAN+rVV10, on Cl-terminated Si the inhibitor reacts too slowly to stay, and on SiO₂ it stays. On SiO₂ the inhibitor's own barrier is rough, as its top is no saddle. On SiO₂ heat removes a better-held molecule of the layer in very roughly 10^1 s (C₃H₉OSi* + H* → C₃H₁₀OSi, +2.2 eV), but that uses up the acidic H, and so only thins it. What that leaves can differ from the calculated gap. On SiO₂ one more molecule would still lower the free energy, by about 0.5 eV. On SiO₂ our full layer is denser than most measured trimethylsilyl layers on silica, so a real one may block far less.", "without the inhibitor": "By r²SCAN+rVV10, on Cl-terminated Si the precursor is taken up by reacting (Ru(tmm)(CO)₃ → Ru(tmm)(CO)₂* + CO), at under 10^-10 s⁻¹. On SiO₂ the precursor is taken up by reacting (O–H* + Ru(tmm)(CO)₃ → O–Ru(CO)₃(tmm·H)*), at about 10^-4 s⁻¹. Its calculated uptake is at least tenfold faster on SiO₂ by all 4 methods."}}}